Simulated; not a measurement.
{"formula": "ZrFe2P2", "space_group": "P-3m1", "property": "magnetocrystalline anisotropy and orbital moments", "method": {"name": "r²SCAN with spin–orbit coupling, in the projected form, by second variation, summed by tetrahedra", "program": "dft", "known_error": "On 20 ferromagnetic metals in our tests, given their measured structures and orders, it had the measured easy direction for 16 and the anisotropy constant within a factor of two for 10, but another order can reverse its sign. r²SCAN has no unique form for spins that can tilt. On 60 random magnets with small cells, in the DFT code but with smearing, older PAW data and coarser k-meshes, the spin–orbit part in its multicollinear form, which we trust less, differed from the projected form's by a median of 21%, and had the other sign for 6. In the projected form, second variation came within 10% of self-consistent runs for 56 of the 58 of those that had both."}, "notes": ["The anisotropy is for 0 K, and includes the dipolar energy. We haven't tested the orbital moments against measurements.", "The remaining notes are on the crystal's structure and ground state.", "r²SCAN puts the magnetic metals Cr, Fe and Co too low in energy beside many of their compounds, so one that has been made can seem unstable, most of all where that element is among its competing phases.", "r²SCAN can give a metal moments that are too large, or that the real one lacks, and can choose the wrong order."], "caution": "The crystal's structure or ground state is in some doubt; see the notes after the results.", "structure": {"cell": {"a": 3.761, "c": 6.033}, "sites": [["Zr", "1a", 0, 0, 0], ["Fe", "2d", "1/3", "2/3", 0.3551], ["P", "2d", "1/3", "2/3", 0.7324]], "relaxed_in": "r²SCAN", "starting_structure": "a guess, made by putting other elements into a known structure and scaling its cell"}, "values": {"anisotropy_constant_MJ_per_m3": 0.36, "anisotropy_energy_meV_per_magnetic_atom": 0.082, "easy_axis": "[0.50 1 −0.14]", "hard_axis": "[124]", "direction_is_clear_of_the_k_point_error": true, "orbital_moments_μB": {"spins along [0.50 1 −0.14]": {"Fe": 0.056}, "spins along a": {"Fe": 0.052}}}, "ground_state": {"method": "r²SCAN", "program": "dft", "energy_above_hull_meV_per_atom": 55, "magnetic_order": "antiferromagnetic"}, "notes_on_the_results": {"notes": ["In the calculated order, spins are opposed in 2/3 of the Fe–Fe pairs at 2.79 Å and in 2/3 at 3.76 Å. The real crystal's pattern can be another.", "Spin–orbit coupling is added to the collinear state by second variation. In r²SCAN the spin moments within atomic spheres are Fe ±2.02 μB.", "The easiest direction is [0.50 1 −0.14]. Spins along a cost 0.082 meV per magnetic atom more, and along [124], the hardest, 0.116. The barrier between the first two is K = 0.356 MJ/m³, to within about 0.013 from the k-points and how they are summed. The order has less symmetry than the crystal, and this is for the domain whose spins are reversed by the shortest step along [110] and kept by that along a.", "In meV per magnetic atom, the energy along a less that along [0.50 1 −0.14] is made of +0.092 from spin–orbit coupling in second variation with smearing, −0.002 from removing the smearing and −0.008 from the dipolar fields between the atoms (without a sample's shape). Half the change in each element's spin–orbit energy is Zr +0.006, Fe +0.085, P +0.001. That splits what two elements cause together equally between them, and would add up to the first part if second order were exact.", "Orbital moments are means over a site's atoms, projected on orthogonalised (Löwdin) atomic orbitals, in second variation, and positive where parallel to the atom's spin.", "The dipolar part is summed over the spin density of the run without spin–orbit coupling. It leaves out each atom's field on itself, taking an atom to be all the points that lie nearest to it. With touching spheres as the atoms, it would be −0.009 meV per magnetic atom, in place of −0.008.", "In its projected form, r²SCAN sees the spin density only along the direction that is being tested, so a tilt of the spins away from that direction has no exchange field.", "The finest k-mesh has 2,400 points. The directions' energies are summed on it by tetrahedra, which have no smearing but converge more slowly with the k-mesh. The density, the spin and orbital moments and the elements' shares have a Gaussian smearing of 0.1 eV. The PAW data and the cutoff, of 561 eV, are the defaults of the DFT code.", "The remaining notes are on the crystal's structure and ground state.", "Another structure of this formula, one from OQMD in space group I4/mmm, lies 9 meV per atom below the crystal.", "In its magnetic order, a distortion strains the crystal by up to 0.4%, which is averaged out in the structure that is given."]}, "run_times": {"this_property": ["r²SCAN single point (10 atoms, 300 k-points, spin-polarised): 78 s on 4 vCPUs (Intel Xeon).", "NumPy and SciPy, dipolar sum over the spin density: 9 s on 4 vCPUs (Intel Xeon).", "r²SCAN single point with force-theorem magnetic anisotropy, continued from the converged state (10 atoms, 300 k-points, 2,400-point k-mesh for the non-self-consistent bands, spin-polarised): 11 min on 4 vCPUs (Intel Xeon).", "Together these used 50 vCPU-minutes."]}}